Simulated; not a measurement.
{"material": "V₃Si on c-BN(110)", "family": "contacts to nitride semiconductors", "design": {"semiconductor": "c-BN", "face": "(110)", "contact": "V3Si"}, "name": "V₃Si on c-BN(110)", "semiconductor": "c-BN", "semiconductor_face": "(110)", "contact": "V3Si", "contact_structure": "A15", "contact_space_group": "Pm-3n", "spin": "none, so any magnetic order is left out", "terminating_element": null, "segregated_element": null, "method": "Periodic cells of alternating semiconductor and contact, each with two interfaces and its own orientation of the contact, which takes the strain. The learned potential PET-MAD chose each cell's endings and arrangement. Our DFT code then relaxed all but the semiconductor's middle in r²SCAN (PAW, 480 eV). A barrier joins r²SCAN's Fermi level to the bulk's HSE06 band edges through the electrostatic potential in that middle, with spin–orbit coupling in the valence edge. It and the interface energy are means of the cell's two interfaces. The interface energy is against the bulk semiconductor and the strained contact, whose strain energy is the learned potential's, at the chemical potentials given, which are in the middle of any range that is left free, and against the pure element for any added atoms. That with no reservoir has each cell at the potentials that favour it least, of those that the two crystals allow. A relaxation has settled once its forces are under 0.12 eV/Å and the next step promises under 0.03 eV, or once they are under 0.35 eV/Å and two steps have gained under 0.03 eV.", "check_against_measurements": {"summary": "This method failed its comparison with measurements on such contacts. Against published electron barriers of 13 contacts on GaN and AlN, it was 1.16 eV off (root mean square), though studies of n-type and p-type layers differ by more than that among themselves. Within one study, the difference between two contacts was 1.00 eV off, which is worse than the 0.42 eV of predicting none. AlGaN₂, BN, most compounds and interface energies are unchecked. That comparison came before the search was made to favour stoichiometric faces, and a rerun of most of its cases was still worse than predicting none. The calculated gaps of GaN and AlN are 3.15 and 5.61 eV, against a measured 3.43 (Liu et al., MRS Proceedings) and 6.02 (Physical Review B 82, 075208, 2010). So these values are this method's, and aren't known to be a real contact's.", "properties": {}}, "notes": ["with one cell, the barrier is that of the arrangement found, and another search could give a different one", "every interface is clean and at 0 K; the search lets the outer 3 to 4 Å of each crystal mix, which for a reactive metal can take up most or all of the contact, as that may be only 11 Å thick", "the search is short and can miss the lowest arrangement, and the barriers have no image lowering or band bending", "the k-mesh is shifted to leave out the zone's centre, so states at a band's very edge aren't sampled; a negative barrier means that the Fermi level lies in the band, and its size is rough", "VASP supplied the band edges' small steps from the k-mesh to the true extrema, and the spin–orbit shift", "in choosing the cells, any more or less N than a stoichiometric face has was priced at whichever end of the semiconductor's range of chemical potentials favours it least"], "electron_barrier_eV": 3.13, "hole_barrier_eV": 2.66, "hse06_band_gap_eV": 5.78, "interface_energy_J_per_m2": 3.35, "interface_energy_with_no_reservoir_J_per_m2": 3.54, "values_are": "means over the cells", "cells_without_a_result": 0, "barrier_standard_error_eV": 0.27, "barrier_standard_error_is": "from the 0.27 eV by which such a contact's cells usually scatter", "chemical_potentials_against_the_elements_eV": {"B": -1.32, "N": -1.32, "V": -0.34, "Si": -1.01}, "cells": [{"contact_face": "(110)", "contact_strains_percent": [-5.4, -5.4], "area_angstrom2": 27.7, "formula": "B48N48Si8V26", "electron_barrier_eV": 3.13, "hole_barrier_eV": 2.66, "interface_energy_J_per_m2": 3.35, "k_mesh": [6, 4, 1], "largest_force_eV_per_angstrom": 0.255, "relaxation_settled": true, "thickest_mixed_layer_angstrom": 0.0, "contact_atoms": 34, "contact_atoms_over_3.6_angstrom_from_the_semiconductors": 22, "structure_from_the_learned_potential": {"lattice_angstrom": [[2.555, 3.613, 0.0], [-5.11, 3.613, 0.0], [-0.005, -0.014, 35.716]], "species": ["V", "V", "Si", "Si", "V", "V", "V", "V", "N", "N", "B", "B", "N", "B", "B", "N", "N", "B", "B", "N", "N", "N", "B", "N", "B", "B", "B", "B", "N", "B", "N", "N", "N", "N", "B", "B", "N", "B", "N", "N", "N", "B", "B", "B", "N", "N", "N", "B", "B", "B", "N", "N", "N", "B", "B", "B", "N", "N", "N", "B", "B", "B", "N", "N", "N", "B", "B", "B", "N", "N", "N", "B", "B", "B", "N", "B", "N", "N", "B", "B", "N", "N", "B", "N", "B", "B", "B", "B", "N", "N", "B", "N", "N", "B", "N", "B", "N", "B", "B", "N", "B", "N", "B", "N", "V", "V", "V", "V", "Si", "Si", "V", "V", "V", "V", "V", "V", "Si", "Si", "V", "V", "V", "V", "V", "V", "Si", "Si", "V", "V", "V", "V"], "cartesian_positions_angstrom": [[-3.826, 4.852, -13.558], [-1.203, 5.737, -13.532], [1.892, 3.539, -12.723], [-1.831, 3.458, -12.719], [-0.02, 2.116, -11.524], [0.066, 4.834, -11.384], [-2.527, 5.323, -11.295], [-3.76, 3.517, -11.09], [0.002, 2.746, -9.583], [-2.599, 2.647, -9.556], [-1.269, 1.892, -9.554], [1.263, 1.875, -9.517], [-2.512, 6.286, -9.516], [-1.272, 5.409, -9.434], [0.013, 3.623, -8.303], [-1.269, 0.911, -8.316], [-3.842, 4.502, -8.291], [-0.008, 0.013, -8.295], [-2.565, 3.592, -8.284], [-1.288, 4.463, -8.261], [0.008, 2.7, -7.023], [-2.563, 2.691, -7.013], [-1.27, 1.802, -7.014], [-2.559, 6.329, -7.01], [1.281, 1.8, -6.998], [-1.29, 5.405, -6.983], [0.002, 3.613, -5.739], [0.005, 0.007, -5.728], [-1.278, 0.907, -5.745], [-2.558, 3.607, -5.727], [-3.828, 4.514, -5.738], [-1.281, 4.509, -5.73], [-2.553, 6.323, -4.464], [0.006, 2.712, -4.47], [1.281, 1.809, -4.464], [-1.273, 1.814, -4.461], [-2.554, 2.709, -4.462], [-1.274, 5.423, -4.459], [-1.278, 4.517, -3.194], [-3.832, 4.517, -3.194], [-1.278, 0.903, -3.194], [-2.555, 3.613, -3.194], [-5.11, 3.613, -3.194], [0.0, 3.613, -3.194], [-2.555, 2.71, -1.916], [-2.555, 6.323, -1.916], [0.0, 2.71, -1.916], [-1.278, 5.42, -1.916], [1.278, 1.807, -1.916], [-1.278, 1.807, -1.916], [-1.278, 4.517, -0.639], [-3.832, 4.517, -0.639], [-1.278, 0.903, -0.639], [-2.555, 3.613, -0.639], [0.0, 0.0, -0.639], [0.0, 3.613, -0.639], [-2.555, 2.71, 0.639], [-2.555, 6.323, 0.639], [0.0, 2.71, 0.639], [-1.278, 5.42, 0.639], [-3.832, 5.42, 0.639], [-1.278, 1.807, 0.639], [-1.278, 4.517, 1.916], [-3.832, 4.517, 1.916], [-1.278, 0.903, 1.916], [-2.555, 3.613, 1.916], [-5.11, 3.613, 1.916], [0.0, 3.613, 1.916], [-2.555, 2.71, 3.194], [-2.555, 6.323, 3.194], [0.0, 2.71, 3.194], [-1.278, 5.42, 3.194], [1.278, 1.807, 3.194], [-1.278, 1.807, 3.194], [-1.277, 4.516, 4.464], [-2.553, 3.612, 4.463], [-3.831, 4.516, 4.463], [-1.278, 0.906, 4.471], [0.001, 0.002, 4.466], [0.002, 3.613, 4.468], [-2.559, 2.694, 5.731], [-2.553, 6.318, 5.741], [-1.282, 5.412, 5.733], [0.006, 2.703, 5.746], [1.283, 1.805, 5.734], [-1.273, 1.808, 5.741], [-2.563, 3.593, 6.984], [0.001, -0.004, 6.999], [-1.286, 4.497, 7.016], [-3.836, 4.509, 7.009], [0.008, 3.607, 7.012], [-1.268, 0.896, 7.02], [-2.566, 2.649, 8.258], [-1.291, 5.398, 8.287], [-2.567, 6.31, 8.284], [1.27, 1.812, 8.293], [0.004, 2.708, 8.314], [-1.271, 1.808, 8.304], [-2.563, 3.6, 9.431], [-3.805, 4.475, 9.517], [-0.024, 0.062, 9.517], [-1.332, 4.448, 9.557], [-0.005, 3.692, 9.553], [-1.286, 0.93, 9.582], [-2.493, 5.315, 11.091], [-3.815, 3.505, 11.296], [-1.222, 3.016, 11.382], [1.247, 3.911, 11.526], [-0.561, 5.251, 12.718], [0.604, 1.721, 12.722], [-2.487, 3.919, 13.531], [-2.557, 6.646, 13.555], [-1.257, 1.662, 14.415], [0.019, 3.477, 14.399], [-3.815, 4.831, 15.203], [-1.243, 5.726, 15.206], [1.942, 3.47, 16.122], [-1.895, 3.474, 16.119], [0.035, 2.11, 17.033], [0.013, 4.833, 17.038], [-3.809, 3.473, 17.857], [-2.53, 5.279, 17.856], [-1.264, 3.026, 18.678], [1.314, 3.914, 18.682], [-0.616, 5.28, 19.594], [0.665, 1.663, 19.592], [-2.518, 3.92, 20.509], [-2.536, 6.636, 20.512], [-1.257, 1.669, 21.314], [0.025, 3.467, 21.299]]}, "structure_relaxed_in_r2scan": {"lattice_angstrom": [[2.555, 3.613, 0.0], [-5.11, 3.613, 0.0], [0.024, 0.006, 35.72]], "species": ["V", "V", "Si", "Si", "V", "V", "V", "V", "N", "N", "B", "B", "N", "B", "B", "N", "N", "B", "B", "N", "N", "N", "B", "N", "B", "B", "B", "B", "N", "B", "N", "N", "N", "N", "B", "B", "N", "B", "N", "N", "N", "B", "B", "B", "N", "N", "N", "B", "B", "B", "N", "N", "N", "B", "B", "B", "N", "N", "N", "B", "B", "B", "N", "N", "N", "B", "B", "B", "N", "N", "N", "B", "B", "B", "N", "B", "N", "N", "B", "B", "N", "N", "B", "N", "B", "B", "B", "B", "N", "N", "B", "N", "N", "B", "N", "B", "N", "B", "B", "N", "B", "N", "B", "N", "V", "V", "V", "V", "Si", "Si", "V", "V", "V", "V", "V", "V", "Si", "Si", "V", "V", "V", "V", "V", "V", "Si", "Si", "V", "V", "V", "V"], "cartesian_positions_angstrom": [[-3.857, 4.821, -13.592], [-1.248, 5.735, -13.563], [1.867, 3.513, -12.744], [-1.866, 3.448, -12.74], [-0.048, 2.128, -11.555], [0.039, 4.814, -11.403], [-2.546, 5.299, -11.291], [-3.795, 3.479, -11.157], [-0.01, 2.762, -9.606], [-2.598, 2.673, -9.566], [-1.271, 1.9, -9.57], [1.246, 1.892, -9.54], [-2.517, 6.284, -9.529], [-1.264, 5.427, -9.45], [0.005, 3.631, -8.322], [-1.273, 0.91, -8.333], [-3.843, 4.519, -8.315], [-0.003, 0.013, -8.308], [-2.565, 3.613, -8.306], [-1.282, 4.477, -8.275], [0.005, 2.715, -7.032], [-2.563, 2.709, -7.027], [-1.276, 1.816, -7.037], [-2.556, 6.321, -7.02], [1.274, 1.817, -7.024], [-1.279, 5.416, -7.008], [-0.002, 3.61, -5.752], [-0.009, -0.005, -5.75], [-1.282, 0.903, -5.755], [-2.557, 3.608, -5.752], [-3.836, 4.514, -5.749], [-1.282, 4.511, -5.74], [-2.562, 6.322, -4.47], [-0.004, 2.707, -4.471], [1.273, 1.803, -4.468], [-1.283, 1.804, -4.476], [-2.564, 2.708, -4.475], [-1.286, 5.414, -4.465], [-1.278, 4.517, -3.194], [-3.832, 4.517, -3.194], [-1.278, 0.903, -3.194], [-2.555, 3.613, -3.194], [-5.11, 3.613, -3.194], [0.0, 3.613, -3.194], [-2.555, 2.71, -1.916], [-2.555, 6.323, -1.916], [0.0, 2.71, -1.916], [-1.278, 5.42, -1.916], [1.278, 1.807, -1.916], [-1.278, 1.807, -1.916], [-1.278, 4.517, -0.639], [-3.832, 4.517, -0.639], [-1.278, 0.903, -0.639], [-2.555, 3.613, -0.639], [0.0, 0.0, -0.639], [0.0, 3.613, -0.639], [-2.555, 2.71, 0.639], [-2.555, 6.323, 0.639], [0.0, 2.71, 0.639], [-1.278, 5.42, 0.639], [-3.832, 5.42, 0.639], [-1.278, 1.807, 0.639], [-1.278, 4.517, 1.916], [-3.832, 4.517, 1.916], [-1.278, 0.903, 1.916], [-2.555, 3.613, 1.916], [-5.11, 3.613, 1.916], [0.0, 3.613, 1.916], [-2.555, 2.71, 3.194], [-2.555, 6.323, 3.194], [0.0, 2.71, 3.194], [-1.278, 5.42, 3.194], [1.278, 1.807, 3.194], [-1.278, 1.807, 3.194], [-1.277, 4.515, 4.47], [-2.555, 3.613, 4.464], [-3.834, 4.514, 4.466], [-1.278, 0.902, 4.469], [-0.001, -0.001, 4.468], [-0.0, 3.611, 4.471], [-2.559, 2.707, 5.736], [-2.555, 6.324, 5.745], [-1.281, 5.416, 5.747], [0.004, 2.71, 5.752], [1.28, 1.805, 5.743], [-1.277, 1.804, 5.753], [-2.555, 3.611, 7.004], [-0.002, 0.012, 7.022], [-1.28, 4.514, 7.025], [-3.83, 4.52, 7.014], [0.007, 3.621, 7.034], [-1.274, 0.91, 7.034], [-2.553, 2.677, 8.272], [-1.282, 5.423, 8.304], [-2.558, 6.326, 8.312], [1.284, 1.824, 8.303], [0.016, 2.718, 8.327], [-1.264, 1.828, 8.324], [-2.533, 3.621, 9.45], [-3.786, 4.48, 9.525], [-0.023, 0.084, 9.537], [-1.311, 4.479, 9.564], [0.018, 3.706, 9.568], [-1.277, 0.956, 9.607], [-2.505, 5.287, 11.154], [-3.814, 3.495, 11.29], [-1.228, 3.006, 11.401], [1.24, 3.936, 11.554], [-0.575, 5.257, 12.738], [0.603, 1.709, 12.742], [-2.511, 3.931, 13.561], [-2.564, 6.63, 13.59], [-1.265, 1.673, 14.414], [0.002, 3.479, 14.398], [-3.84, 4.832, 15.218], [-1.253, 5.734, 15.208], [1.922, 3.478, 16.132], [-1.91, 3.478, 16.129], [0.021, 2.126, 17.048], [-0.007, 4.834, 17.054], [-3.821, 3.477, 17.864], [-2.542, 5.285, 17.855], [-1.281, 3.028, 18.664], [1.302, 3.933, 18.672], [-0.629, 5.286, 19.589], [0.649, 1.672, 19.586], [-2.525, 3.929, 20.51], [-2.557, 6.64, 20.5], [-1.269, 1.675, 21.319], [0.021, 3.482, 21.306]]}}], "notes_on_the_results": {"notes": ["the search could add or remove atoms at the chemical potentials given, as if from a reservoir, and the interface energy includes what that gained; had the two crystals been their only source, with pure elements left over, the same cells would give 3.54 J/m², or less if those elements reacted in turn"]}, "run_times": ["structure search with the learned potential PET-MAD (130 atoms): 786 s on 16 vCPUs (AMD EPYC).", "r²SCAN relaxation in our DFT code (130 atoms): 106 s on 16 vCPUs (AMD EPYC).", "r²SCAN single point in our DFT code (130 atoms): 263 s on 16 vCPUs (AMD EPYC)."]}